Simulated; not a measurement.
{"material": "amorphous Si₄₉H₂₀N₁₈C₁₃ at 1.963 g/cm³", "family": "covalent amorphous films", "design": {"base": "Si", "second": "H", "second_percent": 20, "third": "N", "third_percent": 18, "fourth": "C", "fourth_percent": 13, "packing": 79}, "nominal_atomic_percent": {"C": 13.0, "H": 20.0, "N": 18.0, "Si": 49.0}, "method": "One cell of this glass, which learned potentials quenched from the melt and DFT then relaxed. One cell's values scatter about the glass's. Springs hindered gas molecules from forming while it was hot, and where there is Si they also hinder any O from bonding to C or H. The density is an input. So fast a quench leaves far more dangling bonds than a real film has, and the composition may really crystallise or unmix. VASP then calculated the cells in r²SCAN+rVV10 at one k-point, without spin. A cell counts as relaxed if no force is over 0.15 eV/Å. A learned potential proposes how the ions follow a strain or a field, and directions in which it slides are pinned. That can leave one cell's modulus a fifth too high. The moduli are Voigt's averages, an upper bound. Neighbours are counted within 0.4 Å of the sum of their covalent radii but not across four-membered rings, and their means are over the atoms other than hydrogen. The mean bond length averages each kind of bond's median, and leaves out bonds to hydrogen. The formation energy is from the elements' crystals and molecules, whose runs had their own cutoff and k-meshes, with no correction. The electrons' responses are plain r²SCAN's. The spectrum is of independent electrons on a finer mesh, with the empty bands raised by HSE06's shift. The index is at 633 nm, from ε∞ in a finite field, with that spectrum's dispersion. A defect's absorption can pull a cell's index below √ε∞.", "check_against_measurements": {"summary": "Against measurements on deposited films, at their measured densities, this method's mean error, and its root-mean-square error in a change, were: Young's modulus 15% high and 31% (9 cases, and 4 with no value); index 31% high and 76% (10 cases, and 7 with no value); dielectric constant κ 4% low and 23% (13 cases, and 1 with no value). Over amorphous materials of all sorts, they were 1% high and 2% for 50 bond lengths, and 1% high and 13% for 53 coordination numbers. The index did no better than predicting no change. No formation energy or thermal conductivity was compared.", "properties": {"Young's modulus": {"bar": "missed, with an error in a change of 31%, against a bar of 22% and 143% for predicting no change", "least_change_taken_as_resolved": "37%"}, "dielectric constant κ": {"bar": "missed, with an error in a change of 23%, against a bar of 15% and 40% for predicting no change", "least_change_taken_as_resolved": "27%"}, "mean bond length": {"bar": "missed, with an error in a change of 2.7% among films, against a bar of 2% and 22% for predicting no change", "least_change_taken_as_resolved": "4%"}, "mean coordination number": {"bar": "missed, with an error in a change of 13% (15% among films), against a bar of 10% and 69% for predicting no change", "least_change_taken_as_resolved": "17%"}}, "failed": {"refractive index": "an error in a change of 76%, against a bar of 3.5% and 18% for predicting no change"}}, "atoms_in_the_cell": {"C": 15, "H": 23, "N": 21, "Si": 57}, "density_g_per_cm3": 1.963, "youngs_modulus_gpa": 92.996, "mean_coordination": 3.71, "mean_bond_length_angstrom": 1.971, "formation_energy_ev_per_atom": -0.183, "pressure_gpa": -3.457, "bulk_modulus_gpa": 48.629, "shear_modulus_gpa": 39.362, "hse06_gap_between_levels_at_gamma_ev": 0.583, "failures": ["It gave no response to a field. Its gap in r²SCAN is under 0.25 eV, which is too narrow for a finite field."], "structure_from_the_learned_potential": {"cubic_cell_side_angstrom": 12.108, "positions_angstrom": {"C": [[3.739, 2.736, 2.664], [5.41, 5.158, 9.465], [3.216, 3.083, 5.701], [10.443, 1.645, 1.45], [11.605, 4.187, 1.929], [6.697, 0.849, 8.854], [6.171, 3.37, 6.97], [1.293, 2.587, 0.601], [9.81, 1.287, 8.346], [7.56, 3.178, 9.786], [6.436, 7.806, 9.786], [0.945, 1.754, 3.705], [8.139, 3.131, 4.181], [10.663, 1.704, 5.588], [11.543, 1.802, 10.373]], "H": [[2.608, 0.269, 1.998], [0.068, 6.526, 3.443], [5.205, 10.856, 9.777], [10.354, 6.155, 7.356], [10.784, 4.188, 4.403], [1.32, 0.161, 11.419], [10.4, 6.896, 11.068], [10.799, 11.369, 2.711], [5.983, 9.36, 11.95], [10.242, 8.77, 1.656], [8.906, 7.983, 8.609], [6.684, 10.386, 7.94], [6.492, 12.04, 0.399], [3.863, 3.283, 12.005], [4.227, 0.569, 0.048], [4.509, 9.237, 8.217], [9.498, 6.397, 1.102], [1.882, 8.035, 10.861], [11.963, 4.525, 11.129], [7.136, 5.399, 5.314], [3.315, 9.879, 11.467], [2.015, 9.81, 8.105], [2.201, 2.037, 10.179]], "N": [[9.628, 3.522, 11.855], [0.54, 12.003, 8.42], [10.475, 10.982, 10.0], [7.764, 1.015, 6.02], [7.694, 10.548, 10.369], [8.877, 0.93, 10.997], [8.055, 5.741, 11.094], [7.159, 8.031, 6.667], [8.421, 8.435, 11.989], [7.844, 5.666, 8.128], [5.029, 0.634, 6.326], [8.413, 0.026, 3.342], [1.737, 4.562, 4.094], [5.824, 10.722, 4.149], [6.007, 1.314, 3.768], [3.399, 0.352, 4.481], [7.866, 9.462, 2.5], [9.271, 11.043, 0.679], [10.012, 4.307, 9.22], [5.706, 6.325, 0.423], [9.09, 4.019, 6.443]], "Si": [[8.989, 9.416, 1.206], [4.254, 3.635, 9.517], [5.581, 2.261, 2.348], [11.175, 0.305, 9.3], [0.057, 2.354, 2.044], [6.387, 1.426, 7.065], [7.106, 9.054, 11.023], [1.382, 3.206, 5.08], [3.598, 7.898, 2.97], [7.576, 10.606, 3.781], [10.865, 2.824, 8.872], [9.85, 10.403, 6.587], [6.769, 4.315, 8.529], [0.743, 5.334, 2.878], [6.346, 6.178, 10.837], [4.863, 6.052, 3.846], [8.801, 4.265, 10.56], [9.405, 0.697, 6.622], [8.331, 1.528, 9.429], [4.568, 6.12, 7.936], [7.613, 3.843, 2.494], [7.58, 7.39, 8.268], [9.696, 0.007, 2.054], [6.0, 2.117, 10.186], [0.658, 10.343, 7.8], [9.081, 11.331, 11.065], [4.26, 3.856, 7.096], [10.162, 1.889, 11.67], [9.812, 3.524, 1.474], [8.21, 8.952, 5.522], [4.623, 8.118, 9.187], [4.122, 7.134, 0.774], [1.143, 1.61, 11.137], [9.137, 6.87, 11.848], [3.295, 8.438, 11.092], [0.537, 4.332, 0.313], [1.249, 0.788, 7.078], [6.489, 5.997, 2.088], [12.014, 10.418, 5.498], [11.966, 2.627, 6.759], [6.537, 11.161, 9.193], [5.104, 0.105, 4.616], [2.677, 1.184, 3.154], [9.815, 3.275, 5.049], [9.429, 5.08, 7.756], [3.469, 4.071, 4.022], [2.945, 3.372, 1.083], [2.299, 5.63, 1.13], [7.35, 7.99, 3.361], [10.689, 9.722, 8.742], [5.608, 1.116, 0.232], [5.3, 8.998, 4.196], [3.407, 1.229, 6.021], [12.089, 0.66, 4.931], [7.467, 4.022, 5.734], [7.661, 1.349, 4.273], [5.61, 7.437, 6.009]]}}, "structure_relaxed_by_dft": {"cubic_cell_side_angstrom": 12.108, "positions_angstrom": {"C": [[3.757, 2.744, 2.686], [5.447, 5.164, 9.394], [3.204, 3.087, 5.717], [10.461, 1.638, 1.466], [11.607, 4.187, 1.93], [6.696, 0.874, 8.858], [6.2, 3.385, 6.944], [1.313, 2.586, 0.62], [9.817, 1.312, 8.392], [7.542, 3.193, 9.802], [6.453, 7.812, 9.732], [0.959, 1.776, 3.751], [8.157, 3.141, 4.157], [10.671, 1.702, 5.618], [11.573, 1.791, 10.405]], "H": [[2.592, 0.294, 2.011], [0.055, 6.527, 3.448], [5.213, 10.836, 9.714], [10.453, 6.126, 7.344], [10.83, 4.154, 4.371], [1.101, 0.06, 11.644], [10.384, 6.949, 11.027], [10.809, 11.338, 2.71], [5.937, 9.338, 11.899], [10.125, 8.755, 1.758], [8.944, 7.994, 8.594], [6.75, 10.432, 7.907], [6.453, 12.034, 0.356], [3.97, 3.227, 12.102], [4.179, 0.547, 0.043], [4.577, 9.249, 8.125], [9.506, 6.396, 1.079], [1.888, 8.142, 10.737], [11.942, 4.536, 11.108], [7.185, 5.408, 5.317], [3.393, 9.902, 11.437], [2.024, 9.845, 8.031], [2.252, 1.676, 10.27]], "N": [[9.646, 3.527, 11.852], [0.527, 11.992, 8.432], [10.486, 10.998, 10.066], [7.775, 1.021, 6.03], [7.691, 10.56, 10.371], [8.864, 0.94, 11.036], [8.055, 5.749, 11.066], [7.255, 8.011, 6.598], [8.373, 8.425, 11.994], [7.903, 5.665, 8.093], [5.043, 0.679, 6.349], [8.42, 12.106, 3.362], [1.733, 4.567, 4.092], [5.855, 10.739, 4.264], [6.031, 1.309, 3.763], [3.418, 0.371, 4.502], [7.684, 9.448, 2.46], [9.229, 11.02, 0.709], [10.009, 4.298, 9.224], [5.639, 6.204, 0.306], [9.125, 4.018, 6.426]], "Si": [[8.9, 9.398, 1.226], [4.08, 3.711, 9.56], [5.582, 2.232, 2.329], [11.169, 0.319, 9.33], [0.075, 2.359, 2.068], [6.407, 1.471, 7.082], [7.085, 9.055, 10.993], [1.369, 3.222, 5.099], [4.128, 7.89, 2.768], [7.575, 10.584, 3.77], [10.887, 2.831, 8.915], [9.834, 10.475, 6.763], [6.8, 4.317, 8.507], [0.744, 5.342, 2.87], [6.346, 6.146, 10.751], [4.929, 5.973, 3.89], [8.799, 4.265, 10.562], [9.412, 0.74, 6.667], [8.317, 1.546, 9.466], [4.624, 6.107, 7.898], [7.617, 3.802, 2.438], [7.625, 7.372, 8.258], [9.709, 12.1, 2.061], [5.909, 2.178, 10.14], [0.624, 10.326, 7.807], [9.07, 11.339, 11.096], [4.256, 3.827, 7.147], [10.176, 1.881, 11.689], [9.825, 3.534, 1.476], [8.121, 9.301, 5.791], [4.649, 8.125, 9.098], [4.086, 7.049, 0.58], [1.138, 1.495, 11.233], [9.131, 6.877, 11.826], [3.314, 8.486, 10.988], [0.528, 4.309, 0.288], [1.28, 0.854, 7.17], [6.417, 5.932, 1.979], [11.899, 10.422, 5.5], [11.955, 2.646, 6.781], [6.556, 11.19, 9.178], [5.121, 0.154, 4.659], [2.685, 1.206, 3.176], [9.84, 3.268, 5.03], [9.488, 5.074, 7.739], [3.463, 4.05, 4.046], [2.98, 3.377, 1.097], [2.278, 5.609, 1.092], [6.778, 8.015, 2.996], [10.708, 9.708, 8.846], [5.56, 1.111, 0.188], [5.178, 9.106, 4.415], [3.408, 1.235, 6.055], [0.016, 0.659, 4.992], [7.496, 4.023, 5.728], [7.68, 1.348, 4.285], [5.72, 7.301, 5.925]]}}, "run_times": ["melt and quenches on learned NEPs in LAMMPS, and an anneal on PET-MAD-S 1.6, 6 runs (115 to 116 atoms): 4,613 to 6,545 s each on 4 vCPUs (AMD EPYC).", "r²SCAN+rVV10 relaxation in VASP, 6 runs (115 to 116 atoms): 504 to 2,557 s each on 16 vCPUs (AMD EPYC, Intel Xeon).", "r²SCAN response to a field in VASP, 2 runs (116 atoms): 2,012 to 2,351 s each on 16 vCPUs (AMD EPYC).", "r²SCAN response to a field in VASP (again, by damped steps, as the Born charges had missed their sum rule), 2 runs (116 atoms): 5,787 to 8,835 s each on 16 vCPUs (AMD EPYC).", "r²SCAN+rVV10 force constants in VASP, 2 runs (116 atoms): 823 to 1,240 s each on 16 vCPUs (AMD EPYC, Intel Xeon).", "r²SCAN+rVV10 elastic constants in VASP, 6 runs (115 to 116 atoms): 919 to 1,799 s each on 16 vCPUs (AMD EPYC, Intel Xeon).", "HSE06 levels in VASP, 4 runs (115 to 116 atoms): 157 to 860 s each on 16 vCPUs (AMD EPYC).", "r²SCAN optical spectrum in VASP, 4 runs (115 to 116 atoms): 518 to 929 s each on 16 vCPUs (AMD EPYC, Intel Xeon).", "r²SCAN response to a field in VASP, with no result, 2 runs: 70 to 203 s each on 16 vCPUs (AMD EPYC, Intel Xeon)."]}